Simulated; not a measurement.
{"formula": "Cu4CoBr6F", "space_group": "Cm", "property": "orbital make-up of the electronic states", "method": {"name": "r²SCAN+U (U = 2.3 eV on Co), with Löwdin's projections of the states", "program": "our DFT code", "known_error": "In our tests on eleven compounds of Cr to Ni, VASP's U, which acts on other orbitals than our DFT code's, gave the d states 1 to 9 points more of the valence edge, in one made the lowest empty state another band's, and moved the d states' centre up by up to 0.4 eV and the anion's p down by up to 0.6 in the five where those were compared, while another choice of orbitals often changes a share by 10 to 60% of itself."}, "notes": ["Our DFT code projects the states on free atoms' orbitals, made orthogonal by Löwdin's method, and our own script averages over energy, so counts and shares are approximate.", "A shell's centre is the mean energy of the middle 80% of its filled states, over all its element's atoms, and its marks are the means around their 10% and 90% points. Its count includes its share of the bonds, so a formally empty shell has one too.", "What a shell has below the lowest energy that is counted, as in the 2s bands of N, O and F, is left out, so its count can be short.", "Energies are from the Fermi level, and states are counted down to −12 eV. A shell may have gaps between its marks, so its centre is a mean and needn't be a level. Weight in a distant band can pull a mark far out, and the centre too.", "The U lowers the filled states of the shell that it acts on and raises the empty ones, so these figures depend on its size.", "Densities of states are of both spins, and are converged to about 5%, except beside narrow peaks and in dips. Those at the Fermi level are averaged over about 0.1 eV, so beside a steep edge they take in its tail.", "The rest of the states lies in shells that aren't named, such as most elements' outer s, or in no orbital, as between the atoms. Most metals' empty p shells aren't projected on, so their neighbours' counts and shares take in part of that weight.", "These states are calculated without spin–orbit coupling, which would split Br 4p.", "The remaining notes are on the crystal's structure and ground state.", "r²SCAN binds monovalent Cu in halides too weakly against divalent Cu and the metal, by 0.3 to 0.5 eV for each Cu atom in our tests against measurement. So it makes the real CuCl, CuBr and CuI unstable, and halides with less Cu too stable.", "r²SCAN+U can choose the wrong magnetic order, or give one to a crystal that really has none.", "With a U, an order of the d orbitals can distort a crystal far more than it really does."], "caution": "The crystal's structure or ground state is in some doubt; see the notes after the results.", "structure": {"cell": {"a": 12.549, "b": 7.612, "c": 7.418, "beta": 125.16}, "sites": [["Cu", "2a", 0, 0, 0], ["Cu", "2a", 0.0461, 0, 0.5927], ["Cu", "4b", 0.2597, 0.2381, 0.0878], ["Co", "2a", 0.3968, 0, 0.7001], ["Br", "2a", 0.1475, 0, 0.398], ["Br", "2a", 0.6361, 0, 0.0381], ["Br", "4b", 0.3525, 0.2554, 0.8798], ["Br", "4b", 0.4303, 0.2276, 0.4786], ["F", "2a", 0.1464, 0, 0.9458]], "relaxed_in": "r²SCAN+U (U = 2.3 eV on Co)", "starting_structure": "a calculated one, made by putting other elements into a structure from the Materials Project or the Crystallography Open Database and relaxing it with the learned potential PET-OMat"}, "values": {"filled_shells": {"Cu 3d": {"electrons_per_atom": 9.7, "centre_eV": -1.13, "lower_mark_eV": -3.0, "upper_mark_eV": -0.4}, "Co 3d": {"electrons_per_atom": 7.3, "centre_eV": -4.48, "lower_mark_eV": -6.2, "upper_mark_eV": -2.3}, "Br 4p": {"electrons_per_atom": 5.5, "centre_eV": -3.39, "lower_mark_eV": -5.2, "upper_mark_eV": -0.9}, "F 2p": {"electrons_per_atom": 5.7, "centre_eV": -5.92, "lower_mark_eV": -6.2, "upper_mark_eV": -3.3}}, "states_at_the_fermi_level_per_eV_per_atom": 0.7, "mean_states_per_eV_per_atom_in_ranges_from_the_fermi_level": {"−1.5 to 0 eV": 2.14, "−0.3 to 0 eV": 0.97, "0 to 0.3 eV": 0.27, "0 to 1.5 eV": 0.076}, "shares_at_the_fermi_level_percent": {"Cu 3d": 66, "Br 4p": 29, "F 2p": 2, "Co 3d": 1, "the rest": 1}, "states_at_the_fermi_level_per_eV_per_atom_of_its_element": {"Cu 3d": 1.38, "Co 3d": 0.068, "Br 4p": 0.41, "F 2p": 0.17}}, "ground_state": {"method": "r²SCAN+U", "program": "our DFT code", "energy_above_hull_meV_per_atom": 148, "magnetic_order": "ferromagnetic"}, "notes_on_the_results": {"notes": ["Within 1.5 eV of the Fermi level the density of states, per eV and atom and averaged over about 0.1 eV, is highest (3.15) at −1.20 eV. It stays above half of that from −1.48 to −0.28 eV. Unaveraged, it is under 0.002, as in a gap or a very light band, from about +0.12 to +1.42 eV.", "The remaining notes are on the crystal's structure and ground state.", "The crystal's relaxation moved far from the starting structure.", "The crystal's relaxation began in space group F-43m with 12 atoms in the primitive cell, and didn't keep that symmetry.", "The electrons with a U may settle in several states, and this is the lowest that a search found in this cell.", "The ground state's Fermi level lies about 0.1 eV below a gap of about 1.3 eV, with 1 hole between them for every 12 atoms.", "The crystal comes out as a metal with its U, which suits insulators: a U favours moments, and an order of charges or orbitals that would open a gap can be missed."]}, "run_times": {"this_property": ["Our DFT code, r²SCAN+U single point with density of states (12 atoms, 6×6×6 k-mesh, 11×11×11 k-mesh for the density of states, spin-polarised): 6.0 min on 16 vCPUs (Intel Xeon)."]}}